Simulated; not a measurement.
{"formula": "PtAsTe4", "space_group": "C2/m", "property": "optical response and colour of a metal", "method": {"name": "r²SCAN+rVV10", "program": "dft", "known_error": "In our tests on 21 metals, its reflectance near 633 nm missed the measured one by 4 percentage points in the median, but by 19 to 28 in copper, TiN and AuAl₂, and in an earlier test by 38 in VN."}, "notes": ["The spectrum is that of independent particles, without local fields or spin–orbit coupling. The free electrons' damping isn't calculated, but taken as 0.1 eV. The transitions between bands are smeared by 0.1 eV, and their lifetimes, which would smooth peaks and dips, are left out.", "A reflectance is a flat surface's at normal incidence, and the colour is that of its mirror reflection in daylight. They and ε are means over polarisations. The film is free-standing and has that mean ε, and the sunlight is AM1.5G. The sphere is far smaller than the wavelength, and a value for a range is a mean over photon energy.", "Local fields would change ε most for light polarised perpendicular to its layers.", "The lowest plasmon is taken as the first energy at which ε₁ rises through zero with an ε₂ under 2, or under 5 if that zero is sharp. The strongest peak of energy loss can lie far higher. Over 8 eV ε₁ often grazes zero, so the plasmon can be many eV wide, and another zero could have counted. Its energy hasn't been tested against measurement."], "structure": {"cell": {"a": 13.117, "b": 4.089, "c": 6.943, "beta": 122.54}, "sites": [["Pt", "2a", 0, 0, 0], ["As", "2d", 0, 0.5, 0.5], ["Te", "4i", 0.1442, 0, 0.8254], ["Te", "4i", 0.3687, 0, 0.716]], "relaxed_in": "r²SCAN+rVV10", "starting_structure": "a calculated one from the Alexandria database"}, "values": {"unscreened_plasma_energy_of_free_electrons_eV": 5.78, "least_unscreened_plasma_energy_over_polarisations_eV": 4.8, "polarisation_of_plasmon_and_onset": "in the direction in which the crystal conducts best", "lowest_plasmon_eV": 18.48, "interband_onset_eV": null, "reflectance_percent": {"450 nm": 70, "550 nm": 70, "633 nm": 72, "650 nm": 73}, "permittivity_at_633_nm": {"ε1": -17, "ε2": 25}, "interband_ε2": {"0.5 eV": 39, "0.75 eV": 47, "1 eV": 63, "1.25 eV": 53, "1.5 eV": 41, "2 eV": 24, "3 eV": 11, "5 eV": 4.8}, "plasmonic_quality_−ε1/ε2_at_633_nm": 0.7, "colour_CIELAB": {"L*": 87, "a*": 1, "b*": 1, "C*": 1}, "sunlight_absorbed_by_an_opaque_piece_percent": 28, "daylight_through_a_10_nm_film_percent": 18, "width_of_hyperbolic_range_eV": 0.0, "absorption_of_a_small_sphere_in_water_um2_per_um3": {"400 to 700 nm": 12, "700 to 1350 nm": 2.8}, "mean_interband_ε2_from_800_to_2500_nm": 50}, "ground_state": {"method": "r²SCAN+rVV10", "program": "dft", "energy_above_hull_meV_per_atom": 85, "magnetic_order": "none"}, "notes_on_the_results": {"notes": ["The free electrons' plasma energy is 5.78 eV (6.6 at 55° from a, 5.8 along b and 4.8 at 23° from c). The plasmon is given for light polarised in the direction in which the crystal conducts best. That polarisation's ε₁ first rises through zero at 7.81 eV, but with an ε₂ of 3.6 that is too damped to count as a plasmon. With such a loss a zero counts only if its width is under a fifth of its energy, and this one's width is 3.49 eV. The lowest zero that is sharp, or has little loss, is the plasmon at 18.48 eV.", "Up to 8 eV, the mean ε₂ of the transitions between bands has a local peak of 63 at 1.0 eV. For light polarised in the direction in which the crystal conducts best, the ε₂ of the transitions between bands is already over 1 at 0.3 eV, the lowest energy that is looked at, so no onset is given. A clear window, in which it stays under 1 just above the plasmon, is looked for only where the plasmon lies under 5 eV.", "At 633 nm, depending on the polarisation, the reflectance runs from 70 to 73%, a contrast of 4 points by the unrounded values.", "The absorption of a small sphere of it in water has no strong, clear peak between 0.5 and 5 eV, but rises to 108 μm² per μm³ by 5 eV. The sphere's plasmon needs ε₁ near −3.5 and a small ε₂.", "From 0.63 eV to 1.13 eV, ε₁ is negative for one polarisation and positive for another, and that is the widest of several such stretches. But to count as hyperbolic it has to be larger in size than ε₂ in both, and no such range is 0.05 eV wide. Within that stretch it comes nearest at 0.91 eV, where ε is −18 + 57i at 55° from c and 12 + 65i at 23° from a."]}, "run_times": {"this_property": ["r²SCAN+rVV10 single point with independent-particle optics (6 atoms, 384 k-points, 96-point k-mesh for the optics, 99 bands, k·p interpolation between the k-points): 80 s on 4 vCPUs (AMD EPYC)."]}}